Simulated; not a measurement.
{"formula": "K4Fe3F12", "space_group": "C2/m", "property": "electronic permittivity and Born charges", "method": {"name": "HSE06 perturbation theory, with the ions held, on the structure from r²SCAN+U (U = 2.5 eV on Fe), in its magnetic order", "program": "dft", "known_error": "In our tests of HSE06 on 15 magnetic insulators, beside four in which it gave no value or didn't finish, the electronic permittivity was typically 6% from the measured one, and no crystal's mean error was much over 10%, except in two compounds of Eu, whose values were 20 and 51% too high."}, "notes": ["The indices and the reflectance, at normal incidence, hold well below the gap and above the vibrations, and the polarisability is by Clausius and Mossotti's relation. A single permittivity is a mean over directions, and the single index and the reflectance follow from the mean electronic permittivity. The principal indices are listed lowest first, and the birefringence is their spread.", "Tensors have x along a and y in the plane of a and b, and a Born tensor is that of the atom at its site's listed position, with a row for each direction of the field. An element's sites are numbered in the structure's order.", "The remaining notes are on the crystal's structure and ground state.", "In our tests on five chlorides and bromides, the gap in r²SCAN with a U was up to 1.5 eV too narrow. We have tested no fluoride, whose gap may be several eV too narrow.", "r²SCAN+U can choose the wrong magnetic order, or give one to a crystal that really has none.", "With a U, an order of the d orbitals can distort a crystal far more than it really does."], "caution": "Some of these results are doubtful; see the notes after them.", "structure": {"cell": {"a": 9.963, "b": 5.758, "c": 9.838, "beta": 109.31}, "sites": [["K", "4i", 0.1392, 0, 0.4152], ["K", "4i", 0.2854, 0, 0.8628], ["Fe", "2a", 0, 0, 0], ["Fe", "4i", 0.42, 0, 0.2568], ["F", "4i", 0.2177, 0, 0.1217], ["F", "4i", 0.3838, 0, 0.6419], ["F", "8j", 0.0438, 0.2611, 0.8792], ["F", "8j", 0.1274, 0.2553, 0.6415]], "relaxed_in": "r²SCAN+U (U = 2.5 eV on Fe)", "starting_structure": "a measured one from the Crystallography Open Database"}, "values": {"electronic_permittivity": 2.26, "refractive_index": 1.5, "principal_refractive_indices": [1.489, 1.507, 1.509], "birefringence": 0.02, "reflectance_below_the_gap": 0.04, "electronic_polarisability_Å3_per_formula_unit": 18.8, "electronic_permittivity_tensor": [[2.28, 0, 0], [0, 2.27, 0], [0, 0, 2.22]], "born_charges_e": [{"site": "K1", "mean": 1.26, "tensor": [[1.23, 0, 0], [0, 1.23, 0], [0, 0, 1.32]]}, {"site": "K2", "mean": 1.17, "tensor": [[1.2, 0, 0], [0, 1.19, 0], [0, 0, 1.11]]}, {"site": "Fe1", "mean": 2.36, "tensor": [[2.42, 0, -0.08], [0, 2.53, 0], [-0.07, 0, 2.14]]}, {"site": "Fe2", "mean": 3.25, "tensor": [[3.31, 0, 0.01], [0, 3.3, 0], [0, 0, 3.14]]}, {"site": "F1", "mean": -1.18, "tensor": [[-1.56, 0, -0.57], [0, -0.85, 0], [-0.53, 0, -1.12]]}, {"site": "F2", "mean": -1.11, "tensor": [[-1.44, 0, -0.34], [0, -0.81, 0], [-0.38, 0, -1.07]]}, {"site": "F3", "mean": -1.19, "tensor": [[-1.02, -0.32, 0.31], [-0.32, -1.39, 0.49], [0.28, 0.47, -1.15]]}, {"site": "F4", "mean": -1.1, "tensor": [[-0.96, 0.27, 0.17], [0.27, -1.28, -0.3], [0.19, -0.33, -1.07]]}]}, "ground_state": {"method": "r²SCAN+U", "program": "dft", "energy_above_hull_meV_per_atom": 0, "magnetic_order": "ferrimagnetic", "kind_of_order_is_decided_in_this_method": false}, "notes_on_the_results": {"notes": ["Where the gap without exact exchange is narrow or closed, as it is here, HSE06's electronic permittivity can be far off.", "The structure's stability wasn't tested in HSE06. In r²SCAN+U a vibration at Γ is imaginary, at 179i cm⁻¹.", "The remaining notes are on the crystal's structure and ground state.", "The crystal's structure is within 0.1 Å of space group R-3m.", "The crystal's relaxation began in space group R-3m with 19 atoms in the primitive cell, and didn't keep that symmetry.", "The magnetic order is undecided, since the lowest states are too close to rank with confidence."]}, "run_times": {"this_property": ["HSE06 single point (19 atoms, 15 k-points, spin-polarised): 3.2 min on 16 vCPUs (AMD EPYC).", "HSE06 DFPT permittivity and Born charges with their ground state (19 atoms, 15 k-points, further k-points of its own for the field's response, spin-polarised): 3.3 min on 32 vCPUs (AMD EPYC).", "Together these used 2.6 vCPU-hours."]}}